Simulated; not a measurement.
{"formula": "Ti2FePtSb2", "space_group": "I-42d", "property": "point defect", "of": {"defect": "Ge on Sb's site"}, "method": {"name": "r²SCAN supercell at one k-point, searched from several starting structures in PBEsol, corrected for its size, and set against HSE06's band edges", "program": "VASP 6.6.1, with our DFT code for the band edges and the permittivity, and pydefect 0.10.1 for the correction", "known_error": "Twenty-four acceptors' levels were 0.26 eV from measured ones on average, and mostly too deep; formation energies were 0.5 eV off for Schottky and Frenkel pairs, nearly all in halides, and a like calculation of neutral oxygen vacancies was 0.8 eV off."}, "notes": ["Charges from +1 to −1 were calculated, in a supercell of 60 atoms whose images lie 11.3 Å apart. There, at one mean-value k-point, away from Γ, VASP relaxed nine defect structures with PBEsol, and then, with r²SCAN, the best at each charge that the defect held. A relaxation stops, often at its first step in the second functional, once it is predicted to gain under 4 meV more in the first or 8 meV in the second, and that gain is counted. One that runs out of steps may have up to 50 meV left. The size correction (after Kumagai and Oba) uses a static permittivity of 32 to 34 by axis.", "This method has missed carriers that trap themselves on low-spin Co in its oxides, so it may miss one on Fe and Pt here, and a level near a band edge may in truth be deeper."], "caution": "Some of these results are doubtful; see the notes after them.", "structure": {"cell": {"a": 6.056, "c": 11.966}, "sites": [["Ti", "8d", 0.2374, 0.25, 0.125], ["Fe", "4a", 0, 0, 0], ["Pt", "4b", 0, 0, 0.5], ["Sb", "8d", 0.769, 0.25, 0.125]], "relaxed_in": "r²SCAN", "starting_structure": "a calculated one from the Open Quantum Materials Database"}, "values": {"host_band_gap_eV": 1.59, "stable_charges": [0, -1], "transition_levels": [{"charges": "0/-1", "above_valence_band_eV": 0.15, "below_conduction_band_eV": 1.44, "kind": "probably a shallow acceptor"}], "formation_energy_with_fermi_level_at_valence_band_top_eV": {"0": 0.89, "-1": 1.04}, "formation_energy_with_fermi_level_in_mid_gap_eV": 0.24, "growth_for_these_energies": {"favours_the_defect": "most", "chemical_potentials_from_elements_at_0_K_eV": {"Ge": -0.15, "Sb": 0.0}, "in_equilibrium_with": ["solid TiFeGe from our own calculations", "solid TiPtGe from the Materials Project"]}, "unpaired_electrons": {"0": 1, "-1": 0}}, "ground_state": {"method": "r²SCAN", "program": "our DFT code", "energy_above_hull_meV_per_atom": 0, "magnetic_order": "none"}, "notes_on_the_results": {"notes": ["Aligned by the mean electrostatic potential, HSE06's valence-band top lies 0.26 eV below r²SCAN's, and its conduction-band bottom 0.29 eV above r²SCAN's, whose gap is 1.05 eV with the supercell's settings. These values leave out spin–orbit coupling, which narrows the ground state's gap by 0.05 eV. Unless it is said below, a deep level stays put while those edges move, so its depth changes by that edge's shift.", "At a charge of 0 the hole has a wide orbital made of the band's own states, so that hole's energy is counted from the valence-band top, and moves with it from r²SCAN to HSE06.", "At a charge of −1, it has 2 Fe at 2.50 Å, 2 Pt at 2.62 Å and 5 Ti at 2.73 to 2.95 Å, where Sb had 2 Fe at 2.55 Å, 2 Pt at 2.68 Å and 5 Ti at 2.84 to 3.03 Å. At a charge of 0, with one unpaired electron and 37% of the atoms' spin on three Fe, it has 2 Fe at 2.47 to 2.49 Å, 2 Pt at 2.63 Å and 5 Ti at 2.75 to 2.97 Å, where Sb had 2 Fe at 2.55 Å, 2 Pt at 2.68 Å and 5 Ti at 2.84 to 3.03 Å.", "With the Fermi level at the valence-band top, the formation energy is 1.28 eV at a charge of +1. By these runs that charge is never stable, and in a larger cell the defect may not keep it.", "With the Fermi level less than 0.56 eV below the conduction-band bottom its energy is below zero, so it would form until it had pushed the Fermi level back.", "The level (0/−1) is probably shallow, since nearly all of its depth is the correction for the cell's size. Only the nearest neighbours are listed, so longer bonds may be left out. HSE06 may make the gap of a non-magnetic compound of Fe far too wide, as it does pyrite's by over 1 eV, so levels may lie nearer one edge or both than is given. The edges' error also passes into the formation energies of charged states, and of those with a shallow or localised carrier.", "The remaining notes are on the crystal's structure and ground state.", "Without spin–orbit coupling, a narrow gap in r²SCAN of a compound of Sb, Te, Hg or Tl can be too wide as well as too narrow."]}, "run_times": {"this_property": ["Our DFT code, r²SCAN single point (12 atoms, 75 k-points): 9 s on 4 vCPUs (AMD EPYC).", "Our DFT code, HSE06 single point with band energies (12 atoms, 75 k-points, bands at 4 k-points): 1.8 min on 16 vCPUs (AMD EPYC).", "Our DFT code, r²SCAN single point with band energies (12 atoms, 5×5×5 k-mesh, bands at 4 k-points): 9 s on 4 vCPUs (AMD EPYC).", "Our DFT code, r²SCAN DFPT Γ-point phonons, permittivity and Born charges with their ground state (12 atoms, 5×5×5 k-mesh, further k-points of its own for the field's response): 55 s on 16 vCPUs (AMD EPYC).", "pydefect, finite-size charge corrections, 8 runs: 2 to 3 s each on 4 vCPUs (AMD EPYC), summing to 19 s.", "Its runs, timed or not, include those on the perfect crystal, and any on an element, but not those behind its hull of competing phases."]}}